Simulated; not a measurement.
{"property": "charge levels of a point defect", "host": "α-Al₂O₃", "formula": "Al2O3", "space_group": "R-3c", "defect": "Sn on a site of Al", "symbol": "Sn_Al", "method": "The defects' values and the gaps are calculated by DFT, and not measured. The main ones are the hybrid HSE06's, with PBE0's and r²SCAN's beside them where those were obtained. The program is the DFT code, a plane-wave PAW code, at 420 eV, with one mean-value k-point in each supercell. In every functional the cell is held at r²SCAN's lattice, and the host's sites and the distances between them are r²SCAN's. At each charge r²SCAN relaxed many starts in the small cell (sites, bonds made or broken, spins and random moves), and the best of those in the main cell. HSE06 then relaxed the best few at the charges that might be stable, with further starts where a carrier might settle on one atom. PBE0, whose gap is wider, relaxed HSE06's lowest states again. Charged cells have Kumagai and Oba's correction (Phys. Rev. B 89, 195205), by our own code, with the static permittivity. Band edges are the perfect crystal's in the same functional, a hybrid's from a coarse mesh plus r²SCAN's change to a fine one, and they aren't shifted to the measured gap. As a check of the size, r²SCAN's lowest structures were relaxed again in the large cell. There is no spin–orbit coupling, dispersion term or vibrational energy. Each run's spin is collinear and fixed. Open shells with no net spin were tried only on dangling bonds in a covalent crystal, or where some moments had turned over by themselves. Holes on separate anions were mostly tried only with parallel spins, so their net spin is undecided.", "known_error": "Against 60 measured levels of pairs, most of them in Si and none a deep one in an oxide, this method's HSE06 missed by 0.09 eV on average and by at most 0.42, so close levels or spins may be in the wrong order, and 14 of the 60 came out metastable or at or beyond a band's edge. Against 18 measured binding energies HSE06 missed by 0.21 eV on average and by at most 0.74, nearly always binding too strongly. Other functionals' values weren't checked against measurements. Levels in wide-gap oxides and nitrides are probably less sure, since they move with the share of exact exchange. The large cell moved about 95% of r²SCAN's levels and bindings by 0.09 eV or less, though it tends to move a layered host's further. Searching 61 defects again, with three times the random moves, found a lower state in HSE06 for 5 of them, by 0.2 to 0.5 eV, and at 7 of 183 stable charges.", "definitions": "Each charge has the lowest sites, shape and spin that were found for it, so a level may join states on unlike sites. Levels are thermodynamic. Stable charges, structures and unlabelled values are HSE06's. A level at or just beyond an edge is of a localised state, and may lie inside the real gap, above all where HSE06's is too narrow. Another functional's values are for the same charges, from its own valence band, and may lie outside its own gap. They're left out where no such state was obtained in it, or its lowest isn't counted. A state isn't counted if a carrier has over 30% of its weight spread on the far half of the atoms, so shallow, hydrogen-like levels are missing, and such a donor or acceptor shows as charged across the gap. Nor is one in which the host breaks down at an extreme charge, by joining its anions with more holes than the parts bring or by further atoms leaving their sites, though most that have a milder charge's shape do count, as do most pairs with v_O at +2. Such states weren't searched in full. A state's energy is its cell's less the perfect cell's, with its electrons exchanged at the valence band's top and no reservoir for its atoms. Its nearest atoms are in Å from its middle. An atom's moment is the spin in its share of the cell, which can be a neighbour's dangling bond's. A small v is a vacancy.", "notes_with_values_in_HSE06_unless_they_name_another_method": [], "band_gap_eV": {"HSE06": 8.11, "PBE0": 8.86, "r2SCAN": 7.14}, "stable_charges_in_HSE06": [1, -1], "charge_transition_levels": [{"transition": "(+1/-1)", "above_valence_band_eV": {"HSE06": 5.82, "PBE0": 6.21, "r2SCAN": 5.05, "r2SCAN_in_the_large_cell": 5.04}, "below_conduction_band_in_HSE06_eV": 2.28}], "levels_of_metastable_charges_between": [{"transition": "(+1/0)", "above_valence_band_eV": {"HSE06": 5.94, "PBE0": 6.34, "r2SCAN": 5.12, "r2SCAN_in_the_large_cell": 5.11}, "below_conduction_band_in_HSE06_eV": 2.16}, {"transition": "(0/-1)", "above_valence_band_eV": {"HSE06": 5.7, "PBE0": 6.09, "r2SCAN": 4.99, "r2SCAN_in_the_large_cell": 4.98}, "below_conduction_band_in_HSE06_eV": 2.4}], "states": [{"method": "HSE06", "charge": 1, "stable_for_fermi_levels_eV": [0.0, 5.82], "net_spin_μB": 0, "structure": "One Sn lies on a 6-fold site of Al, with 6 O at 1.97 to 2.07 Å.", "energy_eV": {"HSE06": -5488.586}, "of_which_Kumagai_Oba_correction_eV": 0.305, "nearest_atoms": ["Sn 0.00 0.00 0.00", "O -0.80 1.60 0.82", "O 1.78 -0.10 0.82", "O -0.98 -1.49 0.82", "O -1.50 -0.04 -1.43", "O 0.72 1.32 -1.43", "O 0.79 -1.28 -1.43"]}, {"method": "HSE06", "charge": 0, "stable_for_fermi_levels_eV": null, "net_spin_μB": 1, "structure": "One Sn lies on a 6-fold site of Al, with 6 O at 2.07 to 2.21 Å. Its largest moments, in μB, are 0.39 on Sn, 0.14 on O, 0.14 on O and 0.14 on O.", "energy_eV": {"HSE06": -5482.644}, "of_which_Kumagai_Oba_correction_eV": 0}, {"method": "HSE06", "charge": -1, "stable_for_fermi_levels_eV": [5.82, 8.11], "net_spin_μB": 0, "structure": "One Sn lies 0.42 Å from a 6-fold site of Al, with 6 O at 2.16 to 2.39 Å.", "energy_eV": {"HSE06": -5476.941}, "of_which_Kumagai_Oba_correction_eV": 0.031, "nearest_atoms": ["Sn 0.00 0.00 0.00", "O 2.11 -0.12 0.43", "O -1.16 -1.77 0.43", "O -0.95 1.89 0.43", "O 0.81 -1.31 -1.83", "O -1.54 -0.05 -1.83", "O 0.73 1.36 -1.83"]}, {"method": "HSE06", "charge": -2, "stable_for_fermi_levels_eV": null, "net_spin_μB": 1, "structure": "One Sn lies 0.71 Å from a 6-fold site of Al, with 6 O at 2.14 to 2.71 Å. Its largest moments, in μB, are 0.41 on Sn.", "energy_eV": {"HSE06": -5468.654}, "of_which_Kumagai_Oba_correction_eV": 0.371}, {"method": "HSE06", "charge": -3, "stable_for_fermi_levels_eV": null, "net_spin_μB": 0, "structure": "One Sn lies 0.68 Å from a 6-fold site of Al, with 6 O at 2.16 to 2.79 Å and 1 Al at 2.62 Å.", "energy_eV": {"HSE06": -5460.471}, "of_which_Kumagai_Oba_correction_eV": 1.0}], "search": {"charges_tried": [-5, -4, -3, -2, -1, 0, 1], "r2SCAN_relaxations_in_the_small_cell": 353, "r2SCAN_relaxations_in_the_main_cell": 37, "HSE06_relaxations": 7}, "host_crystal": {"lattice": "relaxed in r²SCAN", "primitive_cell_Å": ["-4.7587 0.0000 0.0000", "2.3794 -4.1212 0.0000", "-2.3794 1.3737 4.3315"], "atoms_Å": ["Al -4.7587 0.0000 1.9243", "Al 0.0000 -2.7474 2.4072", "Al -2.3794 -1.3737 0.2415", "Al -2.3794 -1.3737 4.0901", "O -3.3008 0.0000 3.2487", "O -1.4579 -2.7474 1.0829", "O -3.1083 -2.8586 3.2487", "O -1.6504 0.1112 1.0829", "O -0.7289 -1.2626 3.2487", "O -4.0298 -1.4849 1.0829"], "static_permittivity_in_r2SCAN_xx_yy_zz": [9.3, 9.3, 11.3], "supercells": {"small": {"atoms": 80, "nearest_image_Å": 9.5}, "main": {"atoms": 190, "nearest_image_Å": 12.7, "matrix": [[-2, -3, -1], [0, 2, -1], [3, 0, -1]], "k_point": [0.23, -0.23, -0.25]}, "large": {"atoms": 380, "nearest_image_Å": 16.1}}}, "run_times": ["search of many r²SCAN relaxations, four at a time, in the small cell, 7 runs (80 atoms): 262 to 1,073 s each on 16 vCPUs (AMD EPYC, Intel Xeon).", "r²SCAN relaxation, in the main cell, 38 runs: 32 to 198 s each on 8 vCPUs (AMD EPYC, Intel Xeon).", "HSE06 band edges, in the primitive cell (10 atoms): 9 s on 32 vCPUs (AMD EPYC).", "r²SCAN band edges, in the primitive cell, 2 runs (10 atoms): 8 to 29 s each on 32 vCPUs (AMD EPYC).", "HSE06 relaxation, in the main cell, 8 runs: 5 to 9 s each on one H100.", "r²SCAN relaxation, in the large cell: 32 s on 32 vCPUs (AMD EPYC).", "r²SCAN relaxation, in the large cell, 5 runs: 5 to 9 s each on one H100.", "PBE0 relaxation, in the main cell, 6 runs: 5 to 7 s each on one H100.", "PBE0 band edges, in the primitive cell (10 atoms): 10 s on 32 vCPUs (AMD EPYC)."]}